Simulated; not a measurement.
{"subject": "Diffusion of one Sb adatom on Si(111), with one H on each top Si atom", "series": ["Adatoms on Si(111), with one H on each top Si atom, in which the adatom changes"], "substrate": "The cell has H₁₈Si₅₄ and one adatom, in 11.53 × 11.53 Å at 120°, and is 25.5 Å high. The slab was cut from the bulk crystal, with 3 bilayers and an H-capped back. The lowest bilayer and its H are held. Its lattice constants are r²SCAN+rVV10's. The clean slab was relaxed in each semilocal method, also from one random shake, which found nothing lower by over 0.02 eV.", "method": {"r²SCAN+rVV10": "Plane-wave PAW in the DFT code, with a cutoff of 510 eV (the middle of a smooth one), 2 × 2 k-points centred on Γ, Gaussian smearing of 0.01 eV extrapolated to zero, and a dipole correction. Spin is collinear, with a free moment. Each site and saddle is converged to 0.03 eV/Å on DFT's own forces, and each saddle's DFT curvature along its path is negative or nearly zero, unless a doubt says otherwise. Forces had an SCF tolerance of 1e-6 eV an atom, which is looser than the default. Each energy had the default, and the program's search for lower electronic states.", "rev-vdW-DF2": "Converged in the same way in the same cell, with a cutoff of 510 eV. r²SCAN+rVV10's points didn't give its barriers, so it had a search of its own, from those paths.", "PBEsol": "Converged in the same way in the same cell, with a cutoff of 510 eV. r²SCAN+rVV10's points didn't give its barriers, so it had a search of its own, from those paths.", "HSE06+D3(BJ)": "Single points on r²SCAN+rVV10's structures, at 510 eV, with the search for lower electronic states. D3 has its published weights, under which its coefficients can jump along a path, so the barriers are HSE06's without it. Only each route's highest saddle was repeated.", "search": "The learned potential PET-MAD-S v1.6.0 and then PET-OMat-S v1.0.0, corrected to this case's 136 r²SCAN+rVV10 points, proposed the structures. From 8 unlike places it found 4 sites and traced 28 paths between sites. Exchange with the surface's atoms isn't covered. Every energy here is DFT's, but which sites a saddle joins, and the stability of each point in other directions, rest on that corrected potential. Two uncorrected potentials also relaxed starts on and between the surface's caps. DFT tried 1 proposal of theirs, which gave no site under the lowest until then. One more round let routes stop at minima beneath the surface that lie above the lowest site, and gave no clearly lower route on the corrected potential.", "left_out": "The energies have no zero-point or thermal part, and no spin–orbit coupling. The cell is neutral, and the surface has no defects but those named."}, "known_errors": ["Against 87 measured barriers on flat faces, mostly of metals, r²SCAN+rVV10's median error is 26% (0.08 eV), more often too high than too low, which misses our mark of 20%. Between cases that share an adatom or a substrate and differ by over 0.1 eV, it has the right order in 169 of 186 pairs, with a mean error of 47% of the mean difference. The measurements have errors too, and those of different laboratories sometimes differ severalfold. Only 9 of them aren't on metals (Ge(001), Si(001), TiO2(110), graphene), and there the median error is 31% (0.09 eV), or 26% in PBEsol.", "Against 26 measured adsorption energies of metal atoms, nearly all on metals, r²SCAN+rVV10's median error is 26% (0.53 eV; always guessing the measured median gives 15%), and it binds too strongly in 21. That misses our mark of 10%.", "A harder search from other starts, begun on another potential, was made for 19 random cases of this sort (4 slower ones, on the less symmetric faces above all, had not ended, and may do worse). It changed 1 of 18 barriers by over 0.03 eV (+0.12 eV), and 3 more had a value in only one of the searches. Rearranged structures are only met by chance, and it met one over 0.1 eV below the usual search's lowest in 4 of those cases. In one its lowest site was 0.1 eV (3%) lower.", "Thicker or wider slabs of this sort weren't tried with an adatom."], "meanings": "An adsorption energy is from the clean slab and the free atom, and is negative where the atom binds. A barrier for hopping is the highest saddle on the lowest route that was found from the adatom's lowest site to a copy of it, less that site's energy. A structure counts as rearranged, and not as a site, if an atom of the slab has left its place, or if the adatom lies over 2 Å below where it would touch the slab from above (by covalent radii). Hydrogen isn't counted in that height, and at a site the hydrogens may have turned, and one may have left its atom, by up to 4.2 Å.", "doubts": ["Some of these results are doubtful; see the notes after them."], "energies_eV": {"barrier for hopping, in the easiest direction": {"rev-vdW-DF2": 1.507, "PBEsol": 1.19}, "adsorption energy": {"r²SCAN+rVV10": -1.489, "rev-vdW-DF2": -1.598, "PBEsol": -1.656, "HSE06+D3(BJ)": -1.655}}, "not_found": ["r²SCAN+rVV10 has no barrier for hopping in the easiest direction, as it didn't converge on a saddle at the top of the path."], "agreement_between_methods": ["The barrier for hopping spans 0.317 eV among these 2 methods, or 24% of their mean size.", "The adsorption energy spans 0.167 eV among these 4 methods, or 10% of their mean size.", "They agree on the sign of each energy that more than one of them gives."], "rates_per_second": {"about": "At 25, 100, 250 and 400 °C, for crossing one copy of that saddle from the site that its barrier counts from, by transition-state theory with no tunnelling or recrossing. The prefactors haven't been checked against measurements, and an error of 0.1 eV in a barrier changes a rate 49-fold at 25 °C and 5.6-fold at 400 °C.", "hopping, in the easiest direction": {"prefactor": "6.2e12, 7.8e12, 1.1e13, 1.4e13 (assumed to be kT/h, so these rates may be tenfold off or more)", "rev-vdW-DF2": "2.1e-13, 3.4e-8, 3.3e-2, 7.3e1", "PBEsol": "4.8e-8, 6.6e-4, 3.7e1, 1.7e4", "fastest_over_slowest": "2.3e5, 1.9e4, 1.1e3, 2.4e2"}}, "sites_and_saddles_in_r²SCAN+rVV10": {"lowest site": {"nearest_neighbours_A": "1 H at 1.72, 1 Si at 2.58", "height_over_the_clean_slab's_outermost_atom_A": 1.09, "most_displaced_atom_of_the_slab": "H, by 1.98 Å, with its neighbours 1 Sb at 1.72 Å", "adatom's_Bader_charge_e": 0.31, "adatom's_Hirshfeld_moment_muB": 0.83, "cell's_moment_muB": 1.0, "highest_filled_and_lowest_empty_level_at_the_sampled_k_points_from_the_vacuum_eV": {"r²SCAN+rVV10": [-4.88, -4.04], "HSE06+D3(BJ)": [-5.12, -3.83]}, "atoms_around_the_adatom_A": "Sb 0.00 0.00 0.00; H 1.50 -0.84 0.06; Si 0.08 -0.04 -2.57; H -3.74 -0.04 -1.10; H -1.83 3.27 -1.10; Si -1.83 1.07 -3.36; H -1.83 -3.37 -1.09; H 2.01 3.29 -1.09; Si 0.09 -2.26 -3.34; Si 2.01 1.06 -3.34; H 2.02 -3.39 -1.09; H 3.95 -0.04 -1.09"}, "other site 1": {"energy_over_the_lowest_site_eV": 1.34, "nearest_neighbours_A": "2 H at 3.13, 1 H at 3.15", "height_over_the_clean_slab's_outermost_atom_A": 2.18, "most_displaced_atom_of_the_slab": "H, by 0.03 Å", "adatom's_Bader_charge_e": 0.04, "adatom's_Hirshfeld_moment_muB": 2.76, "cell's_moment_muB": 3.0, "highest_filled_and_lowest_empty_level_at_the_sampled_k_points_from_the_vacuum_eV": {"r²SCAN+rVV10": [-4.96, -3.67]}, "atoms_around_the_adatom_A": "Sb 0.00 0.00 0.00; H 0.01 -2.24 -2.18; H -1.93 1.13 -2.18; H 1.96 1.13 -2.18; Si 0.01 -2.22 -3.68; Si -1.91 1.12 -3.68; Si 1.94 1.12 -3.68"}}, "in_the_other_searches": {"rev-vdW-DF2": {"lowest site": {"nearest_neighbours_A": "1 H at 1.73, 1 Si at 2.59", "size_of_the_adatom's_moment_muB": 0.81}, "saddle of the easiest hop": {"nearest_neighbours_A": "2 H at 2.27, 2 Si at 2.84, 1 Si at 2.97", "size_of_the_adatom's_moment_muB": 0.49}}, "PBEsol": {"lowest site": {"nearest_neighbours_A": "1 H at 1.73, 1 Si at 2.56", "size_of_the_adatom's_moment_muB": 0.8}, "saddle of the easiest hop": {"nearest_neighbours_A": "1 H at 2.20, 1 H at 2.21, 1 Si at 2.73, 2 Si at 2.79", "size_of_the_adatom's_moment_muB": 0.0}}}, "clean_surface": {"band_edges_on_a_Γ_centred_3x3_mesh_from_the_vacuum_eV": {"r²SCAN+rVV10": [-4.92, -3.63], "HSE06+D3(BJ)": [-5.15, -3.44]}, "the_same_at_the_k_points_of_the_adatom's_runs,_which_can_miss_the_edges": {"r²SCAN+rVV10": [-4.92, -3.63], "HSE06+D3(BJ)": [-5.15, -3.44]}}, "free_atom": {"moment_muB": {"r²SCAN+rVV10": 3.0, "rev-vdW-DF2": 3.0, "PBEsol": 3.0, "HSE06+D3(BJ)": 3.0}}, "notes_on_the_results": {"doubts": ["The search in rev-vdW-DF2 ended with a site or path that DFT hadn't converged and that might change a barrier.", "At the lowest site one Si–H bond has gone from 1.50 to 3.09 Å, with that H 1.72 Å from the adatom. So the adsorption energy includes a partial or whole reaction with the surface, and a hop may break and remake such bonds. Routes on which the atom carries that H away weren't counted, and may be far easier."]}, "run_times": ["r²SCAN+rVV10 relaxation of a clean slab (72 atoms): 49 s on 16 vCPUs (AMD EPYC).", "search for sites and paths on the learned potential PET-MAD-S v1.6.0 (73 atoms): 139 s on 8 vCPUs (Intel Xeon).", "r²SCAN+rVV10 single points that steer the search in the DFT code, 28 runs (73 atoms): 43 to 297 s each on 16 vCPUs (AMD EPYC, AMD EPYC 9755, Intel Xeon, Intel Xeon Platinum 8488C).", "search for sites and paths on the learned potential PET-OMat-S v1.0.0, corrected to the DFT points so far, 11 runs (73 atoms): 253 to 1,803 s each on 8 vCPUs (AMD EPYC, Intel Xeon).", "search for sites and paths on the learned potential PET-OMat-S v1.0.0, corrected to the DFT points so far, 18 runs (73 atoms): 174 to 1,598 s each on 16 vCPUs (AMD EPYC, Intel Xeon).", "r²SCAN+rVV10 points that settle a minimum, and its search for lower states, in the DFT code, 4 runs (73 atoms): 146 to 483 s each on 16 vCPUs (AMD EPYC, Intel Xeon).", "r²SCAN+rVV10 points that settle a saddle, and its search for lower states, in the DFT code, 11 runs (73 atoms): 98 to 2,099 s each on 16 vCPUs (AMD EPYC, Intel Xeon).", "search for sites between the caps, on the learned potential PET-MAD-S v1.6.0 (73 atoms): 68 s on 16 vCPUs (AMD EPYC).", "search for sites between the caps, on the learned potential PET-OMat-S v1.0.0 (73 atoms): 80 s on 16 vCPUs (AMD EPYC).", "r²SCAN+rVV10 single point of a clean slab, with the search for lower states, in the DFT code (72 atoms): 60 s on 16 vCPUs (AMD EPYC).", "r²SCAN+rVV10 states of a free atom in the DFT code (1 atoms): 122 s on 8 vCPUs (AMD EPYC).", "r²SCAN+rVV10 single point of a clean slab, for its band edges, in the DFT code (72 atoms): 6 s on one H200.", "rev-vdW-DF2 relaxation of a clean slab, 2 runs (72 atoms): 23 to 64 s each on 16 vCPUs (AMD EPYC).", "rev-vdW-DF2 single point of a clean slab, with the search for lower states, in the DFT code (72 atoms): 39 s on 16 vCPUs (AMD EPYC).", "rev-vdW-DF2 states of a free atom in the DFT code (1 atoms): 109 s on 8 vCPUs (Intel Xeon).", "rev-vdW-DF2 points that settle a minimum, and its search for lower states, in the DFT code, 4 runs (73 atoms): 128 to 220 s each on 16 vCPUs (AMD EPYC, AMD EPYC 9755, Intel Xeon).", "rev-vdW-DF2 single points that steer the search in the DFT code, 28 runs (73 atoms): 57 to 306 s each on 16 vCPUs (AMD EPYC, AMD EPYC 9755, Intel Xeon, Intel Xeon 6975P-C).", "rev-vdW-DF2 points that settle a saddle, and its search for lower states, in the DFT code, 15 runs (73 atoms): 141 to 3,222 s each on 16 vCPUs (AMD EPYC, AMD EPYC 9755, Intel Xeon, Intel Xeon 6975P-C).", "PBEsol relaxation of a clean slab, 2 runs (72 atoms): 12 to 44 s each on 16 vCPUs (AMD EPYC).", "PBEsol single point of a clean slab, with the search for lower states, in the DFT code (72 atoms): 54 s on 16 vCPUs (AMD EPYC).", "PBEsol states of a free atom in the DFT code (1 atoms): 46 s on 8 vCPUs (Intel Xeon).", "PBEsol points that settle a minimum, and its search for lower states, in the DFT code (73 atoms): 137 s on 16 vCPUs (Intel Xeon).", "PBEsol single points that steer the search in the DFT code, 8 runs (73 atoms): 37 to 146 s each on 16 vCPUs (AMD EPYC, Intel Xeon).", "PBEsol points that settle a saddle, and its search for lower states, in the DFT code (73 atoms): 150 s on 16 vCPUs (AMD EPYC).", "HSE06+D3(BJ) single point of a clean slab, with the search for lower states, in the DFT code (72 atoms): 23 s on one H100.", "HSE06+D3(BJ) states of a free atom in the DFT code (1 atoms): 38 s on 8 vCPUs (Intel Xeon).", "HSE06+D3(BJ) single point of a clean slab, for its band edges, in the DFT code (72 atoms): 10 s on one H100.", "HSE06+D3(BJ) single points, with the search for lower states, in the DFT code (73 atoms): 33 s on one H100."]}